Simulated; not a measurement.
{"formula": "Li4ZnAl3", "space_group": "P-4m2", "property": "relaxed structure and formation energy", "method": {"name": "r²SCAN", "program": "dft", "known_error": "On alloys and other crystals with few anions or none in our tests, it missed measured formation enthalpies by 0.05 eV per atom and volumes by 1.5% on average. Its competing phases and elements may have used any of our builds. Put on one zero, their energies agreed within 0.13 meV per atom in nine of ten, but about one magnetic run in fifty ended in another state."}, "notes": ["A learned potential took the relaxation's first steps, and DFT finished it. No distortion of lower symmetry was looked for, except any that an order of spins or orbitals brings, so the crystal may be unstable against one.", "The hull is built from a list of measured and predicted phases of these elements, in the same method. Most of those were relaxed by a learned potential and then loosely by DFT, which in a few left the potential's cell as it was.", "The states at the Fermi level are averaged over about 0.1 eV.", "A label such as Li1 counts that element's sites, in the structure's order.", "The formation energy is relative to bcc Li, hcp Zn and fcc Al.", "Our list of phases has no other structure of this formula, so none was compared."], "values": {"formation_energy_eV_per_atom": -0.23, "energy_above_hull_meV_per_atom": 0, "cohesive_energy_eV_per_atom": 2.55, "band_gap_eV": 0.0, "states_at_fermi_level_per_eV_per_atom": 0.17, "unenhanced_sommerfeld_coefficient_mJ_per_K2_per_mol_of_atoms": 0.4, "density_g_per_cm3": 2.37, "volume_Å3_per_atom": 15.26, "magnetic_order": "none", "dimensions_of_bonding": 3, "is_polar": false, "nearest_neighbours_Å": {"Li–Li": 2.66, "Li–Zn": 2.66, "Li–Al": 2.68, "Al–Al": 2.73}, "neighbours": {"Li1": "4 Li at 2.66 Å, 6 Al (4 at 2.68 and 2 at 3.13 Å) and 4 Zn at 3.12 Å", "Li2": "8 Al (4 at 2.73 and 4 at 3.12 Å), 4 Li at 2.75 Å and 2 Zn at 3.13 Å", "Li3": "4 Li (2 at 2.66 and 2 at 2.75 Å), 2 Zn at 2.66 Å and 7 Al (2 at 2.75, 1 at 3.01 and 4 at 3.12 Å)", "Zn": "10 Li (4 at 2.66, 4 at 3.12 and 2 at 3.13 Å) and 4 Al at 2.68 Å", "Al1": "4 Al at 2.73 Å and 10 Li (4 at 2.75, 4 at 3.12 and 2 at 3.13 Å)", "Al2": "9 Li at 2.68 to 3.12 Å, 2 Zn at 2.68 Å and 2 Al at 2.73 Å"}, "lowest_mixture_of_other_formulas": [{"formula": "LiAl", "space_group": "Fd-3m", "share_of_atoms": 0.5, "formation_energy_eV_per_atom": -0.193, "structure_is_from": "the Materials Project"}, {"formula": "Li2ZnAl", "space_group": "F-43m", "share_of_atoms": 0.5, "formation_energy_eV_per_atom": -0.236, "structure_is_from": "Alexandria"}], "energy_above_that_mixture_meV_per_atom": -16}, "structure": {"cell": {"a": 4.414, "c": 6.267}, "sites": [["Li", "1a", 0, 0, 0], ["Li", "1c", 0.5, 0.5, 0.5], ["Li", "2g", 0, 0.5, 0.2383], ["Zn", "1b", 0.5, 0.5, 0], ["Al", "1d", 0, 0, 0.5], ["Al", "2g", 0, 0.5, 0.7576]], "relaxed_in": "r²SCAN", "before_relaxation": {"source": "a calculated one from the Open Quantum Materials Database", "space_group": "P-4m2", "cell": {"a": 4.39, "c": 6.198}, "sites": [["Li", "1a", 0, 0, 0], ["Li", "1c", 0.5, 0.5, 0.5], ["Li", "2g", 0, 0.5, 0.24], ["Zn", "1b", 0.5, 0.5, 0], ["Al", "1d", 0, 0, 0.5], ["Al", "2g", 0, 0.5, 0.7575]]}}, "notes_on_the_results": {"notes": ["The relaxed crystal is itself among the listed phases, one from OQMD.", "No moments survive from a start with parallel spins."]}, "run_times": {"relaxation_and_ground_state": ["The learned potential PET-MAD, first guess at the structure, which DFT may not use (8 atoms): 13 s on 4 vCPUs (Intel Xeon).", "r²SCAN single point, 4 runs (8 atoms): from 5 s (256 k-points, light settings) to 14 s (256 k-points, spin-polarised, light settings) on 4 vCPUs (Intel Xeon), summing to 39 s.", "r²SCAN relaxation (8 atoms, 294 k-points, 5 steps): 12 s on 4 vCPUs (Intel Xeon).", "r²SCAN relaxation (8 atoms, 720 k-points, 5 steps): 14 s on 16 vCPUs (Intel Xeon).", "r²SCAN single point with band energies (8 atoms, 392 k-points, bands at 186 k-points): 12 s on 4 vCPUs (Intel Xeon).", "Together these used 8.8 vCPU-minutes."]}}